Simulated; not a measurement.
{"layers_of": "N(CH3)3", "formula": "C3H9N", "series": "Only the coverage changes.", "face": "Ni₂Al₃(10-11)", "about": "Part of a network of reactions for the thermal atomic layer deposition of Ni2Al3 on itself. The slab was cut from the crystal at rev-vdW-DF2's lattice (a = 4.023, c = 4.895 Å), and is 8.5 Å thick, with its lowest 56% of atoms held and Al outermost. In rev-vdW-DF2 it had the lowest surface energy of 27 endings of 9 low-index faces that aren't polar, each in its smallest cell, at chemical potentials midway between those of the film's equilibria with its two neighbouring solids. In rev-vdW-DF2's tests of this slab with Cl, CO and an adatom, a finer k-mesh than the energies' moved an energy of adsorption by up to 0.01 eV (0.9%), a wider cell (where the site was the same) by 0.01 eV (0.9%), and more held layers by 0.04 eV (2.9%), where the percentages are of those energies' mean size.", "method": "Plane-wave PAW DFT in our DFT code. rev-vdW-DF2 made the structures and vibrations, from starts that learned potentials proposed, and r²SCAN+rVV10, optB88-vdW and RPBE are single points on those structures. optB88-vdW is close kin to rev-vdW-DF2, so their agreement shows little. RPBE has no dispersion, so it binds large fragments too weakly, to the slab and to each other. A star marks what is adsorbed. Energies are electronic, with no zero-point energy unless they say so. PET-MAD ran with D3 dispersion. The slab is Al60Ni30, with its lowest 50 atoms held, in a cell of 1.21 nm² by 25 Å, with a dipole correction. Its k-mesh is 2×2 shifted for structures and 3×3 for energies, which are extrapolated from a Gaussian smearing of 0.2 eV. Each energy had a search for lower electronic states. rev-vdW-DF2's also tested for a magnet, and the other methods have spin only where it found one. Each layer is the lowest that was found with every copy whole and touching the slab, and with no atom of the slab over about 1.8 Å from its site. It has to repeat with the cell, so an order that doesn't fit is missed. Copies may not come within bonding distance, of about 1.25 single bonds, except by metal, Si or B atoms, or as bare P. Nothing here tests a layer against breaking up, or against a compound of the film.", "known_errors": ["Against 9 binding energies of H, O and small molecules on Ru, Rh and Ir, derived from measurements, the mean absolute error was 0.33 eV (29% of the mean size) in rev-vdW-DF2, 0.49 (43%) in r²SCAN+rVV10, 0.33 (29%) in optB88-vdW and 0.29 (25%) in RPBE. In rev-vdW-DF2, all of them were too strong. RPBE's error is mostly that of NH₃ and two alkanes, which it binds too weakly or not at all. In rev-vdW-DF2, 7 differences between them of over 0.2 eV (0.61 on average) were 25% off, and 100% had the right sign. So rev-vdW-DF2 missed our pass mark (0.2 eV and 25%, with differences under 50% off and 85% right in sign). Trends between faces are barely tested. No measured case had a halogen, a precursor or a large ligand, or was on Mo or a compound.", "Against the 7 densest layers seen in vacuum on Ru and Rh, the mean absolute error was 0.10 of a layer (17% of the mean size) in rev-vdW-DF2, 0.14 (23%) in r²SCAN+rVV10, 0.10 (17%) in optB88-vdW and 0.08 (14%) in RPBE. Ours end where one more molecule binds by under 30 kT, partly at assumed temperatures, and Cl's and Br's were 56% and 31% too dense in rev-vdW-DF2, though slow sticking may limit the measured ones. Against 2 measured falls of binding with coverage on Ru, the mean absolute error was 0.18 eV (41% of the mean size) in rev-vdW-DF2, 0.15 (34%) in r²SCAN+rVV10, 0.18 (40%) in optB88-vdW and 0.07 (16%) in RPBE. So rev-vdW-DF2 met our pass mark (20% in the layers, and 0.2 eV and 50% in the falls). No measured case was of a large ligand, or on Mo or a compound.", "For 42 random fragments and faces, a search twice as long from another seed differed by 0.010 eV a copy on average over 216 counts (4% of their mean change with coverage), and 0.24 at worst, where no atom of the slab had moved by over 0.8 Å. Where one had, it was 0.037 eV a copy on average over 69 counts (11% of their mean change with coverage), and 0.23 at worst.", "In 54 random cases with no spin in the narrower cells, VASP's r²SCAN+rVV10 gave the changes in a copy's mean energy with coverage within 0.011 eV of this program's on average (2.4% of their mean size), and 0.05 eV at worst."], "search": "At each count the learned potential PET-MAD began 80 to 96 relaxations, of ordered and random arrangements and of changes to the lowest. Another learned potential also ranked the lowest, with short anneals. DFT relaxed up to 5 of each count, and a lower one may exist.", "reaction": "N(CH3)3(g) → N(CH3)3*", "how_to_read": "A further copy's energy is the mean for those added since the row before. Structures have z from the clean slab's highest atom, and leave out H. Distances between copies leave out H.", "clean_face_in_rev-vdW-DF2": {"sides_Å": [[11.72, 0.0], [-5.55, 10.32]], "repeats_of_its_smallest_cell": 5, "work_function_eV": 3.87, "highest_atoms_Å": "Ni -1.27 9.65 -1.27; Ni 0.83 1.39 -1.27; Ni 2.19 7.58 -1.27; Ni 5.64 5.52 -1.28; Ni 9.09 3.45 -1.27; Ni 6.43 2.92 -1.21; Ni 2.98 4.98 -1.21; Ni 9.88 0.86 -1.21; Ni -3.93 9.11 -1.21; Ni -0.48 7.05 -1.21; Al 5.34 1.11 0.00; Al 1.90 3.17 0.00; Al 3.25 9.36 0.00; Al 6.70 7.30 0.00; Al -1.56 5.23 0.00; Al 7.98 1.59 -0.06; Al 4.53 3.67 -0.06; Al 5.88 9.85 -0.06; Al -2.38 7.78 -0.06; Al 1.07 5.72 -0.06; Al 0.63 8.89 -0.01; Al 2.72 0.63 0.00; Al 4.08 6.82 0.00; Al 7.53 4.76 -0.01; Al -0.73 2.70 -0.01"}, "layers": [{"copies": 1, "per_nm²": 0.8, "each_further_copy_eV": {"rev-vdW-DF2": -1.11, "r²SCAN+rVV10": -1.2, "optB88-vdW": -1.15, "RPBE": -0.29, "range": "0.91 eV, 97% of their mean size (0.09 eV without RPBE)", "signs": "agree"}, "in_rev-vdW-DF2": {"copies_by_their_bonds": {"N to 1 Al": 1}, "bonds_to_the_slab_Å": {"N–Al": "2.22"}, "mean_bader_charge_e": -0.15, "work_function_eV": 2.99, "largest_move_of_a_slab_atom_Å": 0.34, "structure_Å": "C 7.63 0.70 3.08; N 8.19 1.92 2.43; C 9.59 2.08 2.89; C 7.40 3.09 2.91"}}, {"copies": 2, "per_nm²": 1.7, "each_further_copy_eV": {"rev-vdW-DF2": -0.97, "r²SCAN+rVV10": -1.03, "optB88-vdW": -1.03, "RPBE": -0.1, "range": "0.93 eV, 119% of their mean size (0.06 eV without RPBE)", "signs": "agree"}, "mean_of_all_copies_eV": {"rev-vdW-DF2": -1.04, "r²SCAN+rVV10": -1.12, "optB88-vdW": -1.09, "RPBE": -0.2}, "in_rev-vdW-DF2": {"copies_by_their_bonds": {"N to 1 Al": 2}, "bonds_to_the_slab_Å": {"N–Al": "2.25"}, "to_the_nearest_other_copy_Å": "4.90", "mean_bader_charge_e": -0.18, "work_function_eV": 2.41, "largest_move_of_a_slab_atom_Å": 0.31, "structure_Å": "C 8.14 0.53 3.05; N 8.19 1.88 2.45; C 9.45 2.53 2.88; C 7.06 2.67 2.97; C -0.98 7.49 2.97; N -2.22 8.10 2.45; C -3.38 7.40 3.06; C -2.26 9.51 2.88"}}, {"copies": 3, "per_nm²": 2.5, "each_further_copy_eV": {"rev-vdW-DF2": -0.86, "r²SCAN+rVV10": -0.94, "optB88-vdW": -0.96, "RPBE": 0.21, "range": "1.17 eV, 158% of their mean size (0.10 eV without RPBE)", "signs": "differ, but only by RPBE's"}, "mean_of_all_copies_eV": {"rev-vdW-DF2": -0.98, "r²SCAN+rVV10": -1.06, "optB88-vdW": -1.05, "RPBE": -0.06}, "in_rev-vdW-DF2": {"copies_by_their_bonds": {"N to 1 Al": 3}, "bonds_to_the_slab_Å": {"N–Al": "2.27 to 2.30"}, "to_the_nearest_other_copy_Å": "3.74 to 3.76", "mean_bader_charge_e": -0.19, "work_function_eV": 2.0, "largest_move_of_a_slab_atom_Å": 0.27, "structure_Å": "C 4.03 2.80 3.10; N 4.65 3.98 2.46; C 3.92 5.19 2.90; C 6.05 4.06 2.91; C 11.45 1.13 2.82; N 10.80 2.39 2.40; C 9.39 2.38 2.82; C 11.49 3.52 3.07; C -2.73 9.31 2.92; N -2.15 8.04 2.46; C -2.90 6.94 3.10; C -0.74 7.96 2.90"}}], "denser_layers": "With 4 copies DFT's relaxations left no such layer: a copy rose out of contact with the slab (7 starts). So the last row is where the search ended, and a real layer may saturate before or after it.", "whether_the_methods_agree_on_further_copies": {"margin_eV": 0.05, "on_each_member's_sign": {"agree": 2, "disagree": 1}, "on_each_pair's_order": {"agree": 3, "disagree": 0}}, "run_times": ["a search for a fragment's layers with the learned potential PET-MAD (155 atoms): 1,206 s on 16 vCPUs (Intel Xeon).", "anneals by molecular dynamics, and relaxations with a learned potential, and not DFT, 4 runs (103 to 142 atoms): 90 to 156 s each on one shared H100.", "relaxations with a learned potential, and not DFT, 4 runs (103 to 142 atoms): 2 to 3 s each on one shared H100.", "rev-vdW-DF2 relaxation of a slab in our DFT code, 22 runs (90 to 142 atoms): 31 to 504 s each on 16 vCPUs (AMD EPYC, Intel Xeon).", "rev-vdW-DF2 single point on a slab in our DFT code, with a search for lower electronic states, 5 runs (90 to 129 atoms): 43 to 725 s each on 16 vCPUs (Intel Xeon).", "r²SCAN+rVV10 single point on a slab in our DFT code, with a search for lower electronic states, 4 runs (90 to 129 atoms): 135 to 282 s each on 16 vCPUs (AMD EPYC, Intel Xeon).", "optB88-vdW single point on a slab in our DFT code, with a search for lower electronic states, 4 runs (90 to 129 atoms): 32 to 132 s each on 16 vCPUs (AMD EPYC, Intel Xeon).", "RPBE single point on a slab in our DFT code, with a search for lower electronic states, 4 runs (90 to 129 atoms): 42 to 90 s each on 16 vCPUs (AMD EPYC, Intel Xeon)."]}